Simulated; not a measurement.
{"formula": "YCuSnSe3", "space_group": "Cmcm", "property": "Mössbauer parameters", "of": {"nucleus": "119Sn"}, "method": {"name": "r²SCAN", "program": "dft", "known_error": "In our tests its isomer shifts missed 27 measured ones by 0.12 mm/s on average, and its splittings were typically a quarter off, and too large for tin(II)."}, "notes": ["The parameters are for atoms at rest. Velocities are for the γ ray of 23.87 keV. The splitting has the sign of eQVzz, for the excited level's tabulated quadrupole moment Q of −132 mb (Stone, IAEA, INDC(NDS)-0833, 2021).", "The isomer shift is against CaSnO₃ or SnO₂, from the density at the nucleus by a straight line that is fitted to the measured shifts of 27 sites. How well it ranks similar crystals hasn't been tested.", "Spin–orbit coupling is left out, which can move the gradients at and beside Sn. In our tests it moved some heavy elements' by next to nothing, and Bi's in Bi₂Se₃ by over half.", "The remaining notes are on the crystal's structure and ground state.", "r²SCAN puts Cu's and Ag's filled d levels too high, so such a compound's gap is typically 0.6 to 1.1 eV too narrow, and can close."], "structure": {"cell": {"a": 4.017, "b": 13.418, "c": 10.585}, "sites": [["Y", "4a", 0, 0, 0], ["Cu", "4c", 0, 0.4715, 0.25], ["Sn", "4c", 0, 0.7622, 0.25], ["Se", "4c", 0, 0.0823, 0.25], ["Se", "8f", 0, 0.3582, 0.0697]], "relaxed_in": "r²SCAN", "starting_structure": "a calculated one from the Open Quantum Materials Database"}, "values": {"sites": {"Sn": {"isomer_shift_mm_per_s": 3.96, "quadrupole_splitting_mm_per_s": 0.33, "Vzz_1e21_V_per_m2": -3.92, "asymmetry": 0.24, "Vzz_axis": "along a"}}}, "ground_state": {"method": "r²SCAN", "program": "dft", "energy_above_hull_meV_per_atom": 47, "magnetic_order": "none"}, "notes_on_the_results": {"notes": ["By Löwdin's projections, Sn's valence shell holds 1.94 s and 1.54 p electrons, of which the p orbital along the axis of Vzz holds 0.54 electrons, and the two across it 0.50 each on average. These counts move charge from anions to cations, so they compare only between sites with like neighbours, and to about 0.03 electron. In our tests an imbalance of under 0.2 electron followed the gradient poorly. In a few test crystals an s electron was worth about +3.6 mm/s of shift, and a p electron −0.4."]}, "run_times": {"this_property": ["r²SCAN single point with electric field gradients (12 atoms, 144 k-points): 24 s on 4 vCPUs (AMD EPYC).", "r²SCAN single point (12 atoms, 144 k-points): 33 s on 4 vCPUs (AMD EPYC).", "Together these used 3.8 vCPU-minutes."]}}